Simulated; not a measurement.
{"formula": "CuVO3", "space_group": "R-3", "property": "vacancy", "of": {"defect": "O vacancy", "charge": 0}, "method": {"name": "r²SCAN supercell, relaxed in a fixed cell", "program": "dft", "known_error": "In 25 pure metals the vacancy's energy was 0.3 eV from the measured one on average and up to 1.1 eV off, and O's in twelve oxides 0.8 eV and up to 1.9; no alloy or metallic compound was checked, and of magnetic compounds only two oxides, whose O vacancies were 0.3 and 0.9 eV too high."}, "notes": ["It is in a supercell of 130 atoms that repeats every 11.3 Å.", "In the compound the chemical potential of O is at most its element's, and wherever it is lower, the vacancy costs less by as much.", "Only the neutral defect was calculated, though in a crystal with a gap a charged one may cost less.", "The remaining notes are on the crystal's structure and ground state.", "r²SCAN puts Cu's and Ag's filled d levels too high, so such a compound's gap is typically 0.8 to 1.5 eV too narrow, and can close."], "structure": {"cell": {"a": 4.929, "c": 14.059}, "sites": [["Cu", "6c", 0, 0, 0.1415], ["V", "6c", 0, 0, 0.3552], ["O", "18f", 0.0078, 0.37, 0.9237]], "relaxed_in": "r²SCAN", "starting_structure": "a calculated one from the Materials Project"}, "values": {"formation_energy_with_its_atom_put_in_its_element_eV": 3.86, "the_same_with_no_atom_moved_eV": 4.55, "element_as": "O₂ molecules", "change_of_net_moment_muB": 2.0}, "ground_state": {"method": "r²SCAN", "program": "dft", "energy_above_hull_meV_per_atom": 0, "magnetic_order": "none"}, "notes_on_the_results": {"notes": ["Relaxing moves the nearest atoms: 2 V by 0.13 to 0.32 Å outwards; 1 Cu by 0.11 Å outwards.", "The crystal's gap in r²SCAN is 0.71 eV, and the vacancy leaves 1.0 electrons in it, about 0.2 eV above the valence band. Further filled levels lie up to about 0.2 eV above the valence band.", "A learned potential (PET-OMat) gave DFT its first guess, and found no other low minimum by pushing the atoms around this vacancy. From the undistorted crystal, DFT reached the same energy."]}, "run_times": {"this_property": ["The learned potential PET-OMat, relaxations of a supercell with a vacancy (129 atoms, 1 defect position): 66 s on 16 vCPUs (Intel Xeon).", "r²SCAN relaxation in a fixed cell, 5 runs (2×2×2 k-mesh): from 83 s (130 atoms, 5 steps) to 5.6 min (129 atoms, spin-polarised, 9 steps) on 16 vCPUs (AMD EPYC), summing to 17 min.", "r²SCAN single point, 9 runs: from 17 s (10 atoms, 702 k-points) to 2.5 min (129 atoms, 2×2×2 k-mesh, spin-polarised) on 16 vCPUs (AMD EPYC), summing to 17 min.", "r²SCAN single point (10 atoms, 104 k-points): 11 s on 4 vCPUs (AMD EPYC).", "r²SCAN single point (129 atoms, 54 k-points, spin-polarised): 8.4 min on 32 vCPUs (AMD EPYC).", "Together these used 14 vCPU-hours.", "Its runs, timed or not, include those on the perfect crystal, but not any shared ones behind its element's energy."]}}